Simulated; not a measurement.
{"formula": "Ba8AlSn2", "space_group": "C2/m", "property": "magnetic ground state among collinear orders", "method": {"name": "r²SCAN", "program": "dft", "known_error": "On metals with no moment on V to Ni or in an f shell in our tests, it told rightly whether a magnet has a net moment or is an antiferromagnet in 4 of 7, gave moments to 7 of 18 that have no magnetic order, and made weak magnets' moments several times too large. Its competing phases and elements may have used any of our builds. Put on one zero, their energies agreed within 0.13 meV per atom in nine of ten, but about one magnetic run in fifty ended in another state."}, "notes": ["The moments are spins alone, and a site's is that within a sphere whose radius is about 0.4 of its atom's shortest bond.", "A label such as Ba1 counts that element's sites, in the structure's order."], "caution": "Some of these results are doubtful; see the notes after them.", "values": {"magnetic_order": "antiferromagnetic", "kind_of_order_is_decided_in_this_method": true, "net_moment_μB_per_formula_unit": 0.0, "site_moments_μB": {"Ba1": [0.18, -0.18], "Ba3": [0.05, -0.05], "Ba4": [0.1, -0.1], "Al": [0.28, -0.28]}, "list_of_orders": [{"order": "the ground state's order (spins opposed in all of the Al–Ba1 pairs at 3.68 Å, none of the Ba1–Ba1 pairs at 5.94 Å, none of the Al–Al pairs at 5.94 Å and all of the Ba1–Ba1 pairs at 7.30 Å)", "energy_meV_per_magnetic_atom": -7.8}, {"order": "spins opposed in all of the Al–Ba1 pairs at 3.68 Å, none of the Ba1–Ba1 pairs at 5.94 Å, none of the Al–Al pairs at 5.94 Å and none of the Ba1–Ba1 pairs at 7.30 Å", "energy_meV_per_magnetic_atom": 0}, {"order": "parallel spins (0.1 μB on Ba and no moment on Al)", "energy_meV_per_magnetic_atom": 13.4}]}, "structure": {"cell": {"a": 21.688, "b": 5.953, "c": 8.167, "beta": 104.13}, "sites": [["Ba", "4i", 0.0932, 0, 0.4413], ["Ba", "4i", 0.1609, 0, 0.9532], ["Ba", "4i", 0.2921, 0, 0.695], ["Ba", "4i", 0.4682, 0, 0.2025], ["Al", "2a", 0, 0, 0], ["Sn", "4i", 0.3076, 0, 0.2796]], "relaxed_in": "r²SCAN", "starting_structure": "a calculated one from the Alexandria database"}, "ground_state": {"method": "r²SCAN", "program": "dft", "energy_above_hull_meV_per_atom": 41}, "notes_on_the_results": {"notes": ["By their coarse meshes of k-points, the list's energies can be several meV off.", "Spins are opposed in all of the Al–Ba1 pairs at 3.68 Å and in none of the Ba1–Ba1 pairs at 4.37 Å. The spins form alternating (101) layers, 3.4 Å apart. DFT often gives a metal weak moments that the real one lacks, so this one's may not be real.", "This is the lowest state found from 13 collinear starts. The list's distances and energies, per magnetic atom, are from rougher runs with fewer k-points, on the structure relaxed from parallel spins. With the two compared states relaxed and with the full k-points, this state lies 8.1 meV per magnetic atom below the state that parallel spins led to. Some spins of a parallel start turned over by themselves, so there is no relaxed parallel state to compare with. The list leaves out further states, from +22 up. The atoms that count as magnetic here are 1/4 of the Ba and all of the Al.", "Its bands and formation energy have no values with spin–orbit coupling, since the further runs for that didn't find the crystal's magnetic state again.", "The sizes of their spin moments in μB with the coupling, and in brackets without it, are: Ba 0.02 to 0.17 (0.02 to 0.18), Al 0.28 (0.03 to 0.28), net 0.00 (0.89) per formula unit."]}}